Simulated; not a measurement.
{"formula": "Re", "space_group": "P6_3/mmc", "property": "relaxed structure and ground state", "method": {"name": "BEEF-vdW", "program": "VASP 6.6.1", "in_general": "The crystal is relaxed with density functional theory in VASP, a plane-wave PAW code, using BEEF-vdW, a nonlocal van der Waals functional that was trained on molecules, solids and surfaces, with spin. DFT starts from a learned potential's guess (PET-MAD or PET-OMat) where that lies near the starting structure, and from the starting structure too where the guess goes far. A few collinear magnetic orders are tried wherever a moment survives, and the relaxation keeps the starting symmetry unless such an order lowers it. All this is at 0 K, for perfectly ordered crystals, without zero-point energy, spin–orbit coupling or a Hubbard U. VASP gives the energies, forces and stresses, and our own optimiser moves the atoms and the cell, with the stress corrected for the finite cutoff."}, "values": {"volume_Å3_per_atom": 14.98, "density_g_per_cm3": 20.64, "formation_energy_eV_per_atom": 0.0, "band_gap_eV": 0.0, "magnetic_order": "none"}, "structure": {"cell": {"a": 2.777, "c": 4.487}, "sites": [["Re", "2c", "1/3", "2/3", 0.25]], "relaxed_in": "BEEF-vdW", "starting_structure": "a measured one from the Crystallography Open Database", "before_relaxation": {"space_group": "P6_3/mmc", "cell": {"a": 2.761, "c": 4.458}, "sites": [["Re", "2c", "1/3", "2/3", 0.25]]}}, "measured": ["Measured at an unlisted temperature: a = 2.761 Å and c = 4.458 Å (Wyckoff, Crystal Structures, volume 1, 1963; COD 9008512). The relaxed volume is 1.8% larger."], "notes_on_the_results": {"notes": ["Relaxed Re: space group P6_3/mmc, 2 atoms in the primitive cell, 14.98 Å³ per atom, 20.64 g/cm³", "Neighbours: Re has 12 Re (6 at 2.76 and 6 at 2.78 Å) [anticuboctahedron].", "Formation energy: 0.000 eV per atom, from hcp Re (space group P6_3/mmc).", "Magnetism: no moments. No lower state came from starting with parallel or opposed spins.", "Band gap (BEEF-vdW): none, so it is a metal. The density of states at the Fermi level, averaged over about 0.1 eV, is 0.83 per eV per atom."]}, "run_times": {"this_calculation": ["VASP, BEEF-vdW single point, 6 runs (light settings): from 18 s (2 atoms, 1,764 k-points) to 66 s (4 atoms, 882 k-points, spin-polarised) on 16 vCPUs, summing to 3.6 min.", "The learned potential PET-OMat, finite-difference Hessian to precondition DFT's relaxation, 2 runs (2 atoms): 9 to 12 s each on 4 vCPUs (AMD EPYC).", "VASP, BEEF-vdW relaxation, 2 runs (2 atoms, 3 steps): 38 s (1,764 k-points) and 54 s (4,332 k-points) on 16 vCPUs (Intel Xeon).", "VASP, BEEF-vdW single point with band energies (2 atoms, 1,764 k-points, bands at 300 k-points): 32 s on 16 vCPUs (AMD EPYC).", "Together these used 93 vCPU-minutes."]}}